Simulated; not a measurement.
{"material": "Mn₂B on GaN(000-1)", "family": "contacts to nitride semiconductors", "design": {"semiconductor": "GaN", "face": "(000-1)", "contact": "Mn2B"}, "method": "Our DFT code. The contact is strained by up to 7% to fit the semiconductor's face, in up to eight orientations. For each, the learned potential PET-MAD searches where the two crystals end and how their outer atoms lie. Cells are ranked by its interface energy plus its energy for straining 1 nm of the contact. The lowest four, of those within 0.4 J/m² of the lowest, are relaxed in r²SCAN with PAW at 480 eV. Each alternates semiconductor and contact, with no vacuum and two interfaces, which are searched separately. Unless the face is polar, its barrier is the mean of the two. The electrostatic potential in the semiconductor's middle places the bulk's HSE06 band edges against r²SCAN's Fermi level, and the result is the mean over the cells. A cell's k-mesh is shifted to leave out the zone's centre and its other high-symmetry points, so that r²SCAN's narrow gap holds the Fermi level back less. VASP supplied the edges' small steps from the k-mesh to the true extrema, and the valence edge's rise by spin–orbit coupling.", "check_against_measurements": {"summary": "This method failed its comparison with measurements on such contacts. Against published electron barriers of 13 contacts on GaN and AlN, it was 1.16 eV off (root mean square), though studies of n-type and p-type layers differ by more than that among themselves. Within one study, the difference between two contacts was 1.00 eV off, which is worse than the 0.42 eV of predicting none. AlGaN₂, BN, most compounds and interface energies are unchecked. That comparison came before the search was made to favour stoichiometric faces, and a rerun of most of its cases was still worse than predicting none. The calculated gaps of GaN and AlN are 3.15 and 5.61 eV, against a measured 3.43 (Liu et al., MRS Proceedings) and 6.02 (Physical Review B 82, 075208, 2010). So these values are this method's, and aren't known to be a real contact's.", "properties": {}}, "no_result": "3 of its 3 cells gave no result, as their electrons didn't reach self-consistency, their distances or energies were impossible, or their runs were lost.", "run_times": ["structure search with the learned potential PET-MAD, 3 runs (179 to 212 atoms): 853 to 1,462 s each on 16 vCPUs (AMD EPYC)."]}